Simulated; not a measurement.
{"step": "SiH3Cl* → SiH3* + Cl*", "face": "tetragonal MoSi₂(112)", "about": "Part of a network of reactions for the thermal atomic layer deposition of MoSi2 on itself. The slab was cut from the crystal at rev-vdW-DF2's lattice (a = 3.215, c = 7.867 Å), and is 8.3 Å thick, with its lowest 57% of atoms held and Si outermost. In rev-vdW-DF2 it had the lowest surface energy of 19 endings of 9 low-index faces that aren't polar, each in its smallest cell, at chemical potentials midway between those of the film's equilibria with its two neighbouring solids. In rev-vdW-DF2's tests of this slab with Cl, CO and an adatom, a finer k-mesh than the energies' moved an energy of adsorption by up to 0.02 eV (1.8%), a wider cell (where the site was the same) by 0.03 eV (2.3%), and more held layers by 0.09 eV (7.4%), where the percentages are of those energies' mean size. Its outer atoms shift off their symmetric places, in patterns that lie within 0.02 eV a cell of one another. The film is taken to be this form of the crystal, though it may grow in another, or be amorphous.", "method": "Plane-wave PAW DFT in our DFT code. rev-vdW-DF2 made the structures and vibrations, from starts that learned potentials proposed, and r²SCAN+rVV10, optB88-vdW and RPBE are single points on those structures. optB88-vdW is close kin to rev-vdW-DF2, so their agreement shows little, and RPBE has no dispersion, so it binds large fragments too weakly. A star marks what is adsorbed. Each fragment is alone in its cell on a clean face, where a film that grows is crowded and rough. Energies are electronic, with no zero-point energy unless they say so. The slab is Mo24Si60, with its lowest 48 atoms held, in a cell of 1.24 nm² by 25 Å, with a dipole correction. Its k-mesh is 2×2 shifted for structures and 3×3 for energies, which are extrapolated from a Gaussian smearing of 0.2 eV. Each energy had a search for lower electronic states. rev-vdW-DF2's also tested for a magnet, and the other methods have spin only where it found one. Wavenumbers are with the slab held still, so by the reduced mass the stretch of a bond to one of its atoms is too low, by up to about half where that atom is much the lighter. Reactants and products are each at their lowest found, and apart, from runs that aren't among those timed here. For a metal complex that any cycle doses, a whole silane, H2, O2, O3 and N2O, that is only among the forms in which it lands from the gas. Free molecules and solids were relaxed in rev-vdW-DF2 too, in cells and meshes of their own, and each method has one cutoff for them and the slab. Atoms count as bonded within 1.22 times the sum of their covalent radii plus 0.1 Å, and hollows of different stacking aren't told apart.", "search": "The learned potential PET-MAD began 18 scans and 40 guesses with the bonds half made, and refined the lowest, which it also tried at 24 other places. Another learned potential climbed from 32 copies of the lowest tops. DFT tried 3 of the lowest paths, and a lower one may exist. Moves between sites and conformers are taken to be faster than the step. One calculator jumped between all these structures, which is the likely cause of any warning on its trajectory's energy.", "known_errors": ["Against 15 barriers of small molecules on Ru, Rh, Ir and NiAl, derived from measurements (three are those of functionals that match molecular beams, one of them RPBE), the mean absolute error was 0.41 eV (46% of the mean size) in rev-vdW-DF2, 0.50 (55%) in r²SCAN+rVV10, 0.35 (39%) in optB88-vdW and 0.16 (18%) in RPBE. On average rev-vdW-DF2 put the 7 from the gas 0.56 eV (77%) too low, the 5 splittings on the surface 0.29 eV (31%) too low and the 3 recombinations 0.28 eV (22%) too high. In rev-vdW-DF2, 29 differences between them of over 0.2 eV (0.87 on average) were 58% off, and 86% had the right sign. So rev-vdW-DF2 missed our pass mark (0.2 eV and 25%, with differences under 50% off and 85% right in sign). RPBE met it. Trends between faces are barely tested. No measured case had a halogen, a precursor or a large ligand, or was on Mo or a silicide.", "A random 162 steps were searched again on PET-MAD alone, about three times as hard and from another seed. In rev-vdW-DF2 its top was over 0.1 eV lower (about 14% of a typical barrier) in 24, and that much higher in 11. Only 10 of the lower ones were converged saddles that lead to the products, and those were at most 0.5 eV lower.", "As a test of the program alone, VASP made r²SCAN+rVV10 single points on the same structures for 1099 steps of smaller fragments without spin. Its barriers differed from our DFT code's by a mean 0.004 eV (0.6% of their mean size), and by at most 0.03."], "outcome": "The top is a saddle that was converged on DFT's forces, with a negative curvature along its mode. DFT relaxations from its two sides gave the structures before and after it. Those could stop at 0.05 eV/Å, so either may be a shelf and no true minimum.", "top_above_the_reactants_eV": {"rev-vdW-DF2": 0.34, "r²SCAN+rVV10": 0.41, "optB88-vdW": 0.41, "RPBE": 0.52, "range": "0.18 eV, 43% of their mean size (0.07 eV without RPBE)"}, "top_above_the_free_molecule_eV": {"rev-vdW-DF2": 0.0, "r²SCAN+rVV10": 0.06, "optB88-vdW": 0.01, "RPBE": 0.66, "range": "0.66 eV, 362% of their mean size (0.06 eV without RPBE)", "signs": "too near zero to tell"}, "reaction_energy_eV": {"rev-vdW-DF2": -1.19, "r²SCAN+rVV10": -1.32, "optB88-vdW": -1.19, "RPBE": -1.22, "range": "0.13 eV, 11% of their mean size (0.13 eV without RPBE)", "signs": "agree"}, "rates": {"about": "By transition-state theory, at kT/h over the highest in free energy of the top and the two sides, with no tunnelling, diffusion or count of equivalent paths. Where two fragments meet, a constant is per site, and is to be multiplied by both coverages. The adsorbate's atoms vibrate harmonically on a rigid slab, with imaginary modes and those under 50 cm⁻¹ raised to that, which understates the entropy of what is loosely bound.", "°C": [200, 300, 400], "forward": {"rev-vdW-DF2_zero_point_change_to_the_top_eV": -0.03, "rev-vdW-DF2_prefactor_over_the_top_at_300_°C_per_s": "1.8e+11", "log10_rate_constant_per_s": {"rev-vdW-DF2": [7.9, 8.5, 8.9], "r²SCAN+rVV10": [7.2, 7.9, 8.4], "optB88-vdW": [7.2, 7.9, 8.4], "RPBE": [6.0, 6.9, 7.6], "range": [1.9, 1.6, 1.3], "range_without_RPBE": [0.7, 0.6, 0.5]}}, "backward": {"rev-vdW-DF2_zero_point_change_to_the_top_eV": 0.0, "rev-vdW-DF2_prefactor_over_the_top_at_300_°C_per_s": "5.6e+11", "log10_rate_constant_per_s": {"rev-vdW-DF2": [-4.6, -1.7, 0.3], "r²SCAN+rVV10": [-6.7, -3.5, -1.2], "optB88-vdW": [-5.2, -2.3, -0.2], "RPBE": [-6.8, -3.6, -1.3], "range": [2.2, 1.9, 1.6], "range_without_RPBE": [2.1, 1.8, 1.5]}}, "from_the_gas": {"about": "Of an ideal gas that is trapped at every collision, and then either leaves or takes this step, on 15 sites a nm².", "collisions_per_site_and_s_at_10_Pa": [9900.0, 9000.0, 8300.0], "log10_chance_per_collision": {"rev-vdW-DF2": [-3.9, -3.8, -3.7], "r²SCAN+rVV10": [-4.6, -4.3, -4.1], "optB88-vdW": [-4.1, -3.9, -3.7], "RPBE": [-11.0, -9.6, -8.6], "range": [7.1, 5.8, 4.9], "range_without_RPBE": [0.7, 0.5, 0.4]}}}, "in_rev-vdW-DF2": {"apart": {"SiH3Cl*": "no bond to the slab", "Cl*": "Cl to 1 Si", "SiH3*": "Si to 1 Si"}, "along_the_path": {"before": {"eV_against_the_top_on_the_structures_mesh": -0.35, "parting_Si1–Cl5_Å": 2.09, "bonded": "no bond to the slab"}, "top": {"eV_against_the_top_on_the_structures_mesh": 0.0, "parting_Si1–Cl5_Å": 2.28, "bonded": "Si to 1 Si; Cl to 1 Si"}, "after": {"eV_against_the_top_on_the_structures_mesh": -1.47, "parting_Si1–Cl5_Å": 4.34, "bonded": "Si to 1 Si; Cl to 1 Si"}}, "at_the_top": {"bonds_to_the_slab_Å": {"Si1–Si(s)": [2.91], "Cl5–Si(s)": [2.49]}, "own_bonds_Å": {"Si1–H2": 1.49, "Si1–H3": 1.49, "Si1–H4": 1.5, "Si1–Cl5": 2.28}, "bader_charge_e": -0.17, "bader_charges_e": {"Si1": 2.42, "H2": -0.64, "H3": -0.64, "H4": -0.63, "Cl5": -0.69}, "work_function_eV": {"clean": 4.58, "with_it": 4.56}, "largest_move_of_a_slab_atom_Å": 0.17, "wavenumbers_cm-1": "156i 60 82 115 156 244 343 577 686 728 744 943 2012 2124 2161", "structure_Å": "Si1 0.00 0.00 2.29; H2 0.00 0.58 3.67; H3 -1.18 -0.90 2.12; H4 0.95 0.76 1.41; Cl5 1.44 -1.76 2.48; Si(s) -1.53 1.28 0.17; Si(s) 1.67 -1.96 0.00"}}, "notes": ["SiH3Cl* is taken as it lands from the gas, with no full bond from its Si to the slab. A form with one may be much lower, and may be the one in which it lands on another face.", "In RPBE the reactant lies above the free molecule at this structure, so that method's rates here mean little."], "run_times": ["a search for a fragment's poses with the learned potential PET-MAD (89 atoms): 198 s on 16 vCPUs (AMD EPYC).", "a search for a step's saddles with the learned potential PET-MAD (89 atoms): 928 s on 16 vCPUs (AMD EPYC).", "rev-vdW-DF2 search for a saddle and its ends in our DFT code, with the learned potential PET-MAD choosing the steps (89 atoms): 779 s on 16 vCPUs (AMD EPYC).", "rev-vdW-DF2 relaxation of a slab in our DFT code (84 atoms): 23 s on 16 vCPUs (AMD EPYC).", "rev-vdW-DF2 single point on a slab in our DFT code, with a search for lower electronic states, 3 runs (84 to 89 atoms): 16 to 250 s each on 16 vCPUs (AMD EPYC).", "r²SCAN+rVV10 single point on a slab in our DFT code, with a search for lower electronic states, 2 runs (84 to 89 atoms): 92 to 128 s each on 16 vCPUs (AMD EPYC).", "optB88-vdW single point on a slab in our DFT code, with a search for lower electronic states, 2 runs (84 to 89 atoms): 29 to 48 s each on 16 vCPUs (AMD EPYC).", "RPBE single point on a slab in our DFT code, with a search for lower electronic states, 2 runs (84 to 89 atoms): 41 to 43 s each on 16 vCPUs (AMD EPYC).", "searches for saddles and their ends with a learned potential, and not DFT (89 atoms): 25 s on one shared H100.", "rev-vdW-DF2 force constants of an adsorbate by finite differences in our DFT code (89 atoms): 320 s on 16 vCPUs (AMD EPYC)."]}